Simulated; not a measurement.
{"formula": "Fe2Rh9Cu", "space_group": "P4/mmm", "property": "orbital make-up of the electronic states", "method": {"name": "r²SCAN, with Löwdin's projections of the states", "program": "our DFT code", "known_error": "In our tests on 61 crystals, our DFT code and VASP agreed within 0.05 eV on a centre and 1 point on a share nine times in ten, but another choice of orbitals often changes a share by 10 to 60% of itself, and typically moves a centre by 0.1 eV, or by 0.3 for an early metal's d and 0.7 for a metal's p."}, "notes": ["Our DFT code projects the states on free atoms' orbitals, made orthogonal by Löwdin's method, and our own script averages over energy, so counts and shares are approximate.", "A shell's centre is the mean energy of the middle 80% of its filled states, over all its element's atoms, and its marks are the means around their 10% and 90% points. Its count includes its share of the bonds, so a formally empty shell has one too.", "Energies are from the Fermi level, and states are counted down to −12 eV. A shell may have gaps between its marks, so its centre is a mean and needn't be a level. Weight in a distant band can pull a mark far out, and the centre too.", "Densities of states are of both spins, and are converged to about 5%, except beside narrow peaks and in dips. Those at the Fermi level are averaged over about 0.1 eV, so beside a steep edge they take in its tail.", "The rest of the states lies in shells that aren't named, such as most elements' outer s, or in no orbital, as between the atoms. Most metals' empty p shells aren't projected on, so their neighbours' counts and shares take in part of that weight.", "The remaining notes are on the crystal's structure and ground state.", "r²SCAN puts the magnetic metals Cr, Fe and Co too low in energy beside many of their compounds, so one that has been made can seem unstable, most of all where that element is among its competing phases.", "r²SCAN can give a metal moments that are too large, or that the real one lacks, and can choose the wrong order."], "caution": "The crystal's structure or ground state is in some doubt; see the notes after the results.", "structure": {"cell": {"a": 3.772, "c": 11.334}, "sites": [["Fe", "2g", 0, 0, 0.3317], ["Rh", "1c", 0.5, 0.5, 0], ["Rh", "2e", 0, 0.5, 0.5], ["Rh", "2h", 0.5, 0.5, 0.3333], ["Rh", "4i", 0, 0.5, 0.1667], ["Cu", "1a", 0, 0, 0]], "relaxed_in": "r²SCAN", "starting_structure": "a calculated one from the Alexandria database"}, "values": {"filled_shells": {"Fe 3d": {"electrons_per_atom": 6.4, "centre_eV": -3.66, "lower_mark_eV": -5.4, "upper_mark_eV": -1.1}, "Rh 4d": {"electrons_per_atom": 8.3, "centre_eV": -2.81, "lower_mark_eV": -5.2, "upper_mark_eV": -0.6}, "Cu 3d": {"electrons_per_atom": 9.7, "centre_eV": -2.71, "lower_mark_eV": -4.4, "upper_mark_eV": -1.1}}, "states_at_the_fermi_level_per_eV_per_atom": 0.94, "mean_states_per_eV_per_atom_in_ranges_from_the_fermi_level": {"−1.5 to 0 eV": 1.44, "−0.3 to 0 eV": 1.19, "0 to 0.3 eV": 0.82, "0 to 1.5 eV": 1.0}, "shares_at_the_fermi_level_percent": {"Rh 4d": 81, "Fe 3d": 7, "Cu 3d": 3, "the rest": 9}, "states_at_the_fermi_level_per_eV_per_atom_of_its_element": {"Fe 3d": 0.4, "Rh 4d": 1.01, "Cu 3d": 0.35}}, "ground_state": {"method": "r²SCAN", "program": "our DFT code", "energy_above_hull_meV_per_atom": 44, "magnetic_order": "antiferromagnetic", "kind_of_order_is_decided_in_this_method": false}, "notes_on_the_results": {"notes": ["Within 1.5 eV of the Fermi level the density of states, per eV and atom and averaged over about 0.1 eV, is highest (1.68) at −0.60 eV. Within 1.5 eV of the Fermi level it is lowest (0.73) at +0.30 eV.", "The remaining notes are on the crystal's structure and ground state.", "The magnetic order is undecided, since the lowest states are too close to rank with confidence.", "Relaxing the crystal in its magnetic order failed or led to another order, so its structure is not its own minimum."]}, "run_times": {"this_property": ["Our DFT code, r²SCAN single point with density of states (12 atoms, 300 k-points, 1,734-point k-mesh for the density of states, spin-polarised): 1.8 min on 16 vCPUs (AMD EPYC)."]}}